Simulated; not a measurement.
{"property": "migration barrier of a dopant or an impurity", "host": "SnO2", "host_structure": "rutile", "guest": "Zn", "defect": "interstitial Zn", "charge": 2, "unpaired_electrons": 0, "choice_of_charge": "A rough first look in r²SCAN tried the charges +2 and 0, and set aside 0, for which it had no lowest form that held its carriers. This one was taken as the only one left. It needn't be the stable one at a given Fermi level.", "definition": "The highest point of the lowest path that was found on which the guest can travel without end in at least one direction, counted from the defect's lowest form (a form is a relaxed local minimum), at a fixed charge and spin. As for diffusion in equilibrium, the path needn't pass through that form, though a guest that starts there has to get out of it first. The guest may take a host atom's site while that atom stays beside it (within 3.3 Å for the lowest form, unless the path has a lower one, and about 4.7 Å on the way, or 0.3 Å more in the larger cell). It leaves out the energy to form the defect, and any trapping at others.", "method": "Plane-wave PAW DFT in our DFT code, on the host's r²SCAN lattice, with the supercell fixed and all atoms free. Forms were relaxed from many starts and joined by climbing-image elastic bands, in r²SCAN at 420 eV, in 72 sites with one mean-value k-point. The search then went on from its low forms and hops in 270 sites with one mean-value k-point. In all it took 49 relaxations and 20 bands in r²SCAN. r²SCAN's barrier is from single points on the deciding structures, at 520 eV with 2×2×2 k-points. HSE06's adds to each of those the change from r²SCAN to HSE06 in the 72-site cell, where both relaxed the forms and the bands. HSE06 had no search of its own. The barrier has no spin polarisation. Single points at 420 eV, with the searches' k-points, then tested the lowest form and the highest saddle against r²SCAN's triplet and, if that lay under 2.5 eV above, against a start with opposite spins. Warnings about magnetism can come from those. A charged cell has a uniform background, and no correction, which would nearly cancel in a barrier. There is no zero-point, thermal, spin–orbit or added dispersion term.", "known_errors": "Against measured barriers of interstitials, r²SCAN missed 13 in covalent semiconductors, mostly silicon, by 0.11 eV on average (at worst 0.75 too low); 5 of H, Li and He in TiO₂, SnO₂ and In₂O₃ by 0.42 eV on average (at worst 1.15 too low); and 10 loosely measured ones, most in nitrides, by 0.43 eV on average (at worst 1.15 too low). HSE06 did about as well. None was of a halogen or in HfO₂, ZrO₂ or Al₂O₃, and a measured barrier can include trapping or be along a harder direction. The search can miss a lower form or path. A second one, with other random starts and twice the effort, moved 3 of 97 barriers by over 0.1 eV. VASP, on the same structures, came within 0.02 eV of 18 r²SCAN barriers of closed-shell defects in hosts with a gap, on average, and 0.11 at worst.", "doubts": ["Some of these results are doubtful; see the notes after them."], "migration_barrier_eV": {"r2SCAN": 0.01, "HSE06": 0.02}, "r2SCAN_barrier_is_for_travel": "along [0 0 1]", "directions": {"about": "These are r²SCAN's as relaxed, and those by extent count from form A. Directions and planes are in the conventional cell, and stand for their equivalents, which together may span more dimensions than one path does. All but the lowest had a lighter search, and so are upper bounds.", "r2SCAN_barriers_by_extent_of_travel_eV": {"along [0 0 1]": 0.01, "in all three dimensions": 2.02}}, "path": {"about": "Structures and energies here are r²SCAN's as relaxed, before the final single points, and energies count from form A. A letter stands for all of a form's copies by symmetry, and a hop may be taken either way. Up to five of the lowest forms are listed, with those on the path. Other atoms than those named may lie well off their sites.", "forms": {"A": {"r2SCAN_energy_eV": 0.0, "is": "Zn between the sites. Nearest to the guest are 4 O at 1.92 to 1.93 Å."}, "B": {"r2SCAN_energy_eV": 0.01, "is": "Zn between the sites. Nearest to the guest are 2 O at 1.89 Å and 4 O at 2.19 to 2.20 Å."}}, "hops": [{"hop": 1, "between": ["B", "A"], "largest_moves": "Zn by 0.8 Å", "r2SCAN_energies_along_it_eV": [0.01, 0.01, 0.0, 0.0, 0.0], "is_the_highest": true}], "a_sequence_of_hops_that_repeats": [1, 1], "at_the_highest_saddle": "Nearest to the guest are 2 O at 1.89 Å and 4 O at 2.19 to 2.20 Å."}, "r2SCAN_as_relaxed_by_sites_in_the_supercell_eV": {"72": 0.01, "270": 0.01}, "structures": {"about": "The cells are the host's r²SCAN ones. The atoms are those within 4.5 Å of the guest, in Å from it, as r²SCAN relaxed them. The saddle needn't lie beside the lowest form.", "space_group": "P4_2/mnm (136)", "conventional_cell_ang": [[4.76, 0.0, 0.0], [0.0, 4.76, 0.0], [0.0, 0.0, 3.2]], "supercell_ang": [[14.28, 0.0, 0.0], [0.0, 14.28, 0.0], [0.0, 0.0, 16.002]], "lowest_form": ["Zn 0.00 0.00 0.00", "O -0.97 -1.49 -0.73", "O 0.97 1.49 -0.73", "O -1.48 0.96 0.78", "O 1.48 -0.96 0.78", "Sn -2.62 -0.02 -0.82", "Sn 2.62 0.02 -0.82", "Sn -0.02 2.62 0.87", "Sn 0.02 -2.62 0.87", "O -1.45 0.88 -2.29", "O 1.45 -0.88 -2.29", "O 0.88 1.45 2.35", "O -0.88 -1.46 2.35", "Sn -0.01 2.40 -2.38", "Sn 0.01 -2.40 -2.38", "Sn 2.39 0.01 2.44", "Sn -2.39 -0.01 2.44", "O -0.93 3.33 -0.78", "O 0.93 -3.33 -0.78", "O 3.33 0.93 0.84", "O -3.33 -0.93 0.84", "O 3.34 0.95 -2.43", "O -3.34 -0.95 -2.43", "O -3.90 1.49 -0.78", "O 3.90 -1.49 -0.78", "O 1.49 3.90 0.83", "O -1.49 -3.90 0.83", "O -0.95 3.34 2.48", "O 0.95 -3.34 2.48", "O -0.90 -1.44 -3.95", "O 0.90 1.44 -3.95", "O -1.44 0.90 4.01", "O 1.44 -0.90 4.01"], "highest_saddle": ["Zn 0.00 0.00 0.00", "O -1.57 1.04 -0.01", "O 1.57 -1.04 -0.01", "O -0.85 -1.38 1.47", "O 0.85 1.39 1.47", "O 0.85 1.39 -1.49", "O -0.85 -1.38 -1.49", "Sn 0.04 -2.67 -0.01", "Sn -0.04 2.67 -0.01", "Sn 2.50 0.01 1.62", "Sn -2.50 -0.01 1.62", "Sn 2.50 0.01 -1.64", "Sn -2.50 -0.01 -1.64", "O -3.32 -0.93 -0.01", "O 3.32 0.93 -0.01", "O 1.47 -0.90 3.15", "O -1.47 0.90 3.15", "O 1.46 -0.90 -3.18", "O -1.47 0.90 -3.18", "O 0.93 -3.35 1.63", "O -0.93 3.35 1.64", "O 0.93 -3.35 -1.66", "O -0.93 3.35 -1.66", "Sn 0.00 -2.35 3.19", "Sn 0.00 2.35 3.19", "Sn 0.00 -2.35 -3.21", "Sn 0.00 2.35 -3.21", "O 1.51 3.90 -0.01", "O -1.50 -3.90 -0.01", "O 3.88 -1.46 1.59", "O -3.88 1.46 1.59", "O 3.88 -1.46 -1.61", "O -3.88 1.46 -1.61"]}, "notes_on_the_results": {"doubts": ["The lowest form's or the saddle's largest moves, in the smaller cell and then in HSE06, add up to over 0.8 Å, so HSE06's value is less sure."]}, "warnings_in_any_run_including_those_set_aside": {"cutoff_below_recommended": "The cutoff of 420 eV is below the recommended 500 eV.", "barrier_in_doubt": "The path is highest at an end point, so it has no barrier, to the accuracy of force_tolerance.", "neb_end_point": "The first end point is at least 0.003 eV higher than another geometry on the same side of the energy maximum, so the barrier from this end point is underestimated.", "lost_moment": "An atom or the cell lost its initial magnetic moment."}, "run_times": ["a first look at one charge, with several r²SCAN relaxations side by side, in our DFT code (73 atoms): 123 s on 16 vCPUs (AMD EPYC).", "a stretch of the search, which is many r²SCAN relaxations and elastic bands, in our DFT code, 2 runs (73 to 271 atoms): 1,213 to 3,267 s each on 16 vCPUs (AMD EPYC).", "r²SCAN single point, in our DFT code, 2 runs (73 atoms): 14 to 17 s each on 16 vCPUs (AMD EPYC).", "r²SCAN single point, at the higher cutoff and on the finer mesh, in our DFT code, 2 runs (271 atoms): 338 to 441 s each on 16 vCPUs (AMD EPYC).", "relaxations in r²SCAN and then in HSE06, in our DFT code (73 atoms): 57 s on 16 vCPUs (AMD EPYC).", "elastic bands in r²SCAN and then in HSE06, with their ends' relaxations, in our DFT code (73 atoms): 260 s on 16 vCPUs (AMD EPYC).", "HSE06 single point, in our DFT code (73 atoms): 41 s on 16 vCPUs (AMD EPYC).", "r²SCAN single points that test a closed shell against spin-polarised states, in our DFT code, 3 runs (73 to 271 atoms): 43 to 730 s each on 16 vCPUs (AMD EPYC, Intel Xeon)."]}